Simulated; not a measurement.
{"formula": "VBO3", "space_group": "R-3c", "property": "relaxed structure and ground state", "method": {"name": "r²SCAN+rVV10", "program": "dft", "in_general": "The crystal is relaxed with density functional theory in a plane-wave PAW code, using r²SCAN+rVV10, with spin. That is r²SCAN, a meta-GGA functional, with the nonlocal rVV10 term for dispersion forces. DFT starts from a learned potential's guess (PET-MAD or PET-OMat) where that lies near the starting structure, and from the starting structure too where the guess goes far. A few collinear magnetic orders are tried wherever a moment survives, and the relaxation keeps the starting symmetry unless such an order lowers it. All this is at 0 K, for perfectly ordered crystals, without zero-point energy, spin–orbit coupling or a Hubbard U."}, "values": {"volume_Å3_per_atom": 8.88, "density_g_per_cm3": 4.11, "formation_energy_eV_per_atom": -2.687, "cohesive_energy_eV_per_atom": 6.64, "band_gap_eV": 0.34, "least_direct_gap_eV": 0.4, "magnetic_order": "ferromagnetic", "net_spin_moment_μB_per_formula_unit": 2.0, "largest_atomic_spin_moment_μB": 1.59}, "structure": {"cell": {"a": 4.614, "c": 14.446}, "sites": [["V", "6b", 0, 0, 0], ["B", "6a", 0, 0, 0.25], ["O", "18e", 0.2986, 0, 0.25]], "relaxed_in": "r²SCAN+rVV10", "starting_structure": "a measured one from the Crystallography Open Database", "before_relaxation": {"space_group": "R-3c", "cell": {"a": 4.62, "c": 14.509}, "sites": [["V", "6b", 0, 0, 0], ["B", "6a", 0, 0, 0.25], ["O", "18e", 0.3003, 0, 0.25]]}}, "measured": ["Measured at an unlisted temperature: a = 4.620 Å and c = 14.509 Å (Huppertz and Haberer, Zeitschrift für Naturforschung B 63, 713, 2008; COD 7209472). That crystal was made under high pressure. The relaxed volume is 0.7% smaller. In the measured cell, the relaxed fractional coordinates put every atom within 0.01 Å of its measured place."], "notes_on_the_results": {"notes": ["Relaxed VBO₃: space group R-3c, 10 atoms in the primitive cell, 8.88 Å³ per atom, 4.11 g/cm³", "Neighbours: V has 6 O at 2.02 Å [VO₆ octahedron]. B has 3 O at 1.38 Å. O has 1 B at 1.38 Å and 2 V at 2.02 Å. The shortest V–V distance is 3.59 Å.", "Formation energy: −2.687 eV per atom, from bcc V (space group Im-3m), α-rhombohedral B (space group R-3m) and O₂ molecules.", "Magnetism: ferromagnetic, with a net moment of 2.00 μB per formula unit (μ₀M = 0.525 T). The moments within atomic spheres, whose radii are about 0.4 of each atom's shortest bond and so grow with it, are V 1.59 μB.", "This is the lowest state found from eight collinear starts. On the structure relaxed from parallel spins, rougher runs with fewer k-points give the states these energies in meV per V, by the share of V–V pairs that are opposed: parallel, 0; 1/6 at 3.59 Å and 1/3 at 4.61 Å, +5.6; 1/3 at 3.59 Å and 2/3 at 4.61 Å, +11.4; half at 3.59 Å and 2/3 at 4.61 Å, +15.4; all at 3.59 Å and none at 4.61 Å, +35. With each relaxed and with the full k-points, the best other state of short period lies 11.2 meV per V higher. An order that turns over less often, as with two layers up and two down, or unevenly, as with one spin in four, lies closer to parallel spins, at +5.6 meV per V with the full k-points, but isn't counted as the best other state. The list leaves out further states, from +17.1 up.", "Band gap (r²SCAN+rVV10): 0.34 eV, indirect, from a point near k = (0.01, 0.23, 0.7) to Γ. Both edges belong to the majority spin. The least direct gap within one spin is 0.40 eV, at Γ. Here k is in the reciprocal axes of the conventional cell."]}, "run_times": {"this_calculation": ["The learned potential PET-OMat, first guess at the structure, which DFT may not use (10 atoms): 8 s on 4 vCPUs (AMD EPYC).", "r²SCAN+rVV10 single point, 9 runs: from 5 s (10 atoms, 100 k-points, spin-polarised) to 28 s (10 atoms, 8×8×8 k-mesh, spin-polarised) on 4 vCPUs, summing to 1.8 min.", "r²SCAN+rVV10 single point, 6 runs (spin-polarised): from 9 s (40 atoms, 64 k-points, light settings) to 28 s (40 atoms, 128 k-points) on 16 vCPUs, summing to 97 s.", "r²SCAN+rVV10 relaxation, 2 runs (spin-polarised): 15 s (10 atoms, 200 k-points, 6 steps) and 22 s (20 atoms, 256 k-points, 5 steps) on 16 vCPUs (Intel Xeon).", "r²SCAN+rVV10 single point with band energies, 3 runs (10 atoms, 8×8×8 k-mesh, spin-polarised): from 5 s (bands at 22 k-points) to 9 s (bands at 19 k-points) on 16 vCPUs, summing to 21 s.", "Together these used 49 vCPU-minutes."]}}